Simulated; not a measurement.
{"formula": "Sr3MgAg3", "space_group": "C2/m", "property": "relaxed structure and formation energy", "method": {"name": "r²SCAN", "program": "dft", "known_error": "On alloys and other crystals with few anions or none in our tests, it missed measured formation enthalpies by 0.05 eV per atom and volumes by 1.5% on average. Its competing phases and elements may have used any of our builds. Put on one zero, their energies agreed within 0.13 meV per atom in nine of ten, but about one magnetic run in fifty ended in another state."}, "notes": ["A learned potential took the relaxation's first steps, and DFT finished it. No distortion of lower symmetry was looked for, except any that an order of spins or orbitals brings, so the crystal may be unstable against one.", "The hull is built from a list of measured and predicted phases of these elements, in the same method. Most of those were relaxed by a learned potential and then loosely by DFT, which in a few left the potential's cell as it was.", "In our tests the cohesive energies of 22 transition metals missed by 0.4 eV per atom on average, and a compound carries its elements' errors in proportion.", "The states at the Fermi level are averaged over about 0.1 eV.", "A label such as Sr1 counts that element's sites, in the structure's order.", "The formation energy is relative to fcc Sr (ferromagnetic in r²SCAN, unlike the real metal; the moments lower that metal by about 8 meV per Sr atom), hcp Mg and fcc Ag.", "Our list of phases has no other structure of this formula, so none was compared."], "structure": {"cell": {"a": 12.445, "b": 4.59, "c": 15.907, "beta": 110.36}, "sites": [["Sr", "4i", 0.0175, 0, 0.3783], ["Sr", "4i", 0.1037, 0, 0.9225], ["Sr", "4i", 0.2403, 0, 0.2306], ["Mg", "4i", 0.2587, 0, 0.5842], ["Ag", "4i", 0.3776, 0, 0.4582], ["Ag", "4i", 0.3977, 0, 0.9227], ["Ag", "4i", 0.4542, 0, 0.7632]], "relaxed_in": "r²SCAN", "before_relaxation": {"source": "a calculated one from the Alexandria database", "space_group": "C2/m", "cell": {"a": 12.304, "b": 4.665, "c": 16.019, "beta": 110.31}, "sites": [["Sr", "4i", 0.0193, 0, 0.3797], ["Sr", "4i", 0.1035, 0, 0.9222], ["Sr", "4i", 0.2423, 0, 0.23], ["Mg", "4i", 0.2592, 0, 0.5872], ["Ag", "4i", 0.3746, 0, 0.4571], ["Ag", "4i", 0.3938, 0, 0.9226], ["Ag", "4i", 0.4558, 0, 0.7627]]}}, "values": {"formation_energy_eV_per_atom": -0.252, "energy_above_hull_meV_per_atom": 14, "cohesive_energy_eV_per_atom": 2.5, "band_gap_eV": 0.0, "states_at_fermi_level_per_eV_per_atom": 0.52, "unenhanced_sommerfeld_coefficient_mJ_per_K2_per_mol_of_atoms": 1.22, "density_g_per_cm3": 4.76, "volume_Å3_per_atom": 30.42, "magnetic_order": "none", "dimensions_of_bonding": 3, "is_polar": false, "nearest_neighbours_Å": {"Mg–Ag": 2.79, "Ag–Ag": 2.86, "Sr–Ag": 3.32}, "neighbours": {"Sr1": "6 Ag (2 at 3.32, 2 at 3.37 and 2 at 3.38 Å), 4 Mg (2 at 3.50, 1 at 3.59 and 1 at 3.69 Å) and 4 Sr (1 at 4.04, 2 at 4.13 and 1 at 4.21 Å)", "Sr2": "7 Ag (2 at 3.37, 4 at 3.44 and 1 at 3.66 Å) and 6 Sr at 4.12 to 4.28 Å", "Sr3": "6 Ag at 3.35 to 3.77 Å, 2 Mg at 3.73 Å and 6 Sr at 4.12 to 4.27 Å", "Mg": "4 Ag (2 at 2.79, 1 at 2.88 and 1 at 3.03 Å), 2 Mg at 3.48 Å and 6 Sr at 3.50 to 3.73 Å", "Ag1": "3 Mg (2 at 2.79 and 1 at 2.88 Å), 1 Ag at 2.87 Å and 5 Sr (2 at 3.37, 2 at 3.38 and 1 at 3.42 Å)", "Ag2": "2 Ag at 2.86 Å (110° apart) and 7 Sr at 3.35 to 3.66 Å", "Ag3": "1 Ag at 2.86 Å, 1 Mg at 3.03 Å and 7 Sr at 3.32 to 3.77 Å"}, "lowest_mixture_of_other_formulas": [{"formula": "SrAg", "space_group": "Pnma", "share_of_atoms": 0.571, "formation_energy_eV_per_atom": -0.289, "structure_is_from": "the Materials Project"}, {"formula": "SrMgAg", "space_group": "Pnma", "share_of_atoms": 0.429, "formation_energy_eV_per_atom": -0.234, "structure_is_from": "OQMD"}], "energy_above_that_mixture_meV_per_atom": 14}, "notes_on_the_results": {"notes": ["The relaxed crystal is itself among the listed phases, one from Alexandria.", "No lower state came from starting with parallel or opposed spins."]}, "run_times": {"relaxation_and_ground_state": ["The learned potential PET-MAD, first guess at the structure, which DFT may not use (14 atoms): 12 s on 4 vCPUs (AMD EPYC).", "r²SCAN single point (14 atoms, 25 k-points, spin-polarised): 47 s on 4 vCPUs (AMD EPYC).", "r²SCAN single point, 11 runs (14 atoms): from 7 s (108 k-points, light settings) to 55 s (108 k-points, spin-polarised, light settings) on 16 vCPUs, summing to 5.8 min.", "r²SCAN relaxation, 2 runs (14 atoms): 22 s (108 k-points, 4 steps) and 34 s (288 k-points, 5 steps) on 16 vCPUs (AMD EPYC).", "r²SCAN single point with band energies (14 atoms, 120 k-points, bands at 168 k-points): 33 s on 16 vCPUs (AMD EPYC).", "Together these used 2.0 vCPU-hours."]}}